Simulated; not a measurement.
{"formula": "RbNa2Cu3P2", "space_group": "R-3m", "property": "band gap", "method": {"name": "HSE06, without phonons or spin–orbit coupling, but for the values that name the coupling", "program": "dft", "known_error": "In our tests on 80 compounds of Cu or Ag, HSE06 missed the measured gap by 0.35 eV on average, and was usually too narrow."}, "notes": ["Coordinates of k are in the reciprocal axes of the conventional cell."], "structure": {"cell": {"a": 5.316, "c": 19.89}, "sites": [["Rb", "3a", 0, 0, 0], ["Na", "6c", 0, 0, 0.4127], ["Cu", "9d", 0.5, 0, 0.5], ["P", "6c", 0, 0, 0.2488]], "relaxed_in": "r²SCAN", "starting_structure": "a calculated one from the Open Quantum Materials Database"}, "values": {"band_gap_eV": 1.31, "gap_type": "direct", "valence_top_at": "zone-boundary point k = (0, 0, 1.5)", "conduction_bottom_at": "zone-boundary point k = (0, 0, 1.5)", "least_direct_gap_eV": 1.31, "band_gap_with_spin_orbit_eV": 1.29}, "ground_state": {"method": "r²SCAN", "program": "dft", "energy_above_hull_meV_per_atom": 0, "band_gap_eV": 0.7, "magnetic_order": "none"}, "notes_on_the_results": {"notes": ["The gap with spin–orbit coupling is HSE06's, less the 0.02 eV that the coupling takes from the gap in r²SCAN on this structure."]}, "run_times": {"this_property": ["HSE06 single point with band energies (8 atoms, 108 k-points, bands at 1 k-point): 15 s on 16 vCPUs (Intel Xeon).", "r²SCAN+SOC single point with band energies (8 atoms, 108 k-points, with a search for the band edges over many further k-points): 5 s on 16 vCPUs (Intel Xeon).", "Together these used 5.3 vCPU-minutes.", "Of these, the runs added for a study of the band edges with spin–orbit coupling (methods run: r²SCAN+SOC) used 80 vCPU-seconds.", "A calculation may also rest on runs that weren't added for it."]}}